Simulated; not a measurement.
{"material": "P-3m1 Mg₃Sb₂(0001) on Fm-3m PoO₂(111)", "family": "junctions of semiconductors and insulators", "design": {"substrate": "PoO2", "film": "Mg3Sb2", "fit": 1}, "method": "One abrupt interface between two stoichiometric slabs in vacuum, at 0 K, with the film strained to the substrate. Indices are on the axes of each space group's standard setting. Each crystal was relaxed beforehand in r²SCAN+rVV10 in VASP. The learned potential PET-MAD ranked its faces and endings, and with D3 chose the arrangement, and but for magnetic metals and some other magnets set the film's thinning and inner displacements and each slab's far face, which DFT holds as they are. r²SCAN+rVV10 in our DFT code (PAW, 480 eV, dipole correction) relaxed up to 6 Å on each side of the interface, and the same atoms of each slab alone, for up to three pairs of endings. The values are those of the pair with the highest work of separation less the cost of its two cuts, which is the potential's less what the bare slabs gain in DFT. Band edges are those of the unstrained bulk crystals in HSE06, plus any spin–orbit shift, lined up by the atoms' potentials in each slab's middle, and followed to the interface along any field there. The spin–orbit shifts of PoO₂ and Mg₃Sb₂ are HSE06's own, on that build. They're how far the whole zone's edges move, against the mean potential, when the coupling is turned on.", "check_against_measurements": {"summary": "The valence offsets were compared with published measurements on 103 pairs, whatever face was measured, and the conduction offsets on 40, many of them derived from measured gaps. They were 0.91 and 0.93 eV off (root mean square). Half of the valence offsets were within 0.38 eV, but 19 missed by over 1 eV, and the worst by 3.9 eV. Sorted afterwards, those with a face that is said to be made neutral by a partly filled plane, or with a warning of a field, did no better than predicting no change, and those with a gap of over 6 eV were about 1.2 eV off. The work and the dipole are unchecked. About a fifth of the library was added after this comparison: most of its magnets, ordered alloys and semimetals, every crystal of over 24 atoms, and those with Pr, Nd or a noble gas.", "properties": {"valence offset": {"bar": "missed, with a mean error in a change of 0.92 eV, against a bar of 0.35 and 1.76 for predicting no change", "least_change_taken_as_resolved": "0.95 eV"}, "conduction offset": {"bar": "missed, with a mean error in a change of 0.70 eV, against a bar of 0.35 and 1.42 for predicting no change", "least_change_taken_as_resolved": "0.95 eV"}}}, "known_limit": "Our DFT code often warns that a k-mesh, which is shifted off Γ, lacks the crystal's symmetry. For 107 bulk crystals with that warning, the HSE06 gaps were within 0.1 eV of VASP's. Its effect on the slabs is untested.", "warnings": ["Nothing tests how far the two crystals would react in time, or whether this interface could be grown. Other faces, endings or oxygen contents can give very different values."], "caution": "Some of these results are doubtful; see the notes after them.", "substrate": {"formula": "PoO2", "space_group": "Fm-3m", "lattice_lengths_A": [5.439, 5.439, 5.439], "face": "(111)", "cells_in_the_ending": 1, "outer_planes_before_relaxing": "O, Po at 0.8 Å, O at 1.6 Å", "on_the_relaxed_bare_face": "each element's outermost atom lies at a depth of 0.0 Å for O and 0.9 Å for Po", "hse06_gap_eV": 1.88, "r2scan_rvv10_gap_without_spin_orbit_coupling_eV": 1.92, "spin_orbit_coupling_included": true, "bare_ionisation_energy_eV": 7.18, "bare_electron_affinity_eV": 5.3}, "film": {"formula": "Mg3Sb2", "space_group": "P-3m1", "lattice_lengths_A": [4.559, 4.559, 7.203], "face": "(0001)", "cells_in_the_ending": 1, "outer_planes_before_relaxing": "Mg, Sb at 1.0 Å, Mg at 2.6 Å", "on_the_relaxed_bare_face": "each element's outermost atom lies at a depth of 0.0 Å for Mg and 0.8 Å for Sb", "note": "The lattice lengths are the unstrained crystal's, and the bare levels the strained film's.", "hse06_gap_eV": 0.47, "r2scan_rvv10_gap_without_spin_orbit_coupling_eV": 0.54, "spin_orbit_coupling_included": true, "bare_ionisation_energy_eV": 3.13, "bare_electron_affinity_eV": 2.67}, "fit": "3 cells of Mg₃Sb₂(0001) on 4 of PoO₂(111), with [01-10] along [10-1], in 51.2 Å² and 132 atoms; the film is strained by −2.6% and −2.6% in the plane and +1.6% along its normal", "values": {"valence_offset_eV": 1.98, "conduction_offset_eV": 0.56, "work_of_separation_J_per_m2": 1.43, "shortest_distance_across_A": 1.91, "interface_dipole_eV": -2.07, "alignment": "a broken gap (type III), with the lower conduction edge in PoO₂ and the higher valence edge in Mg₃Sb₂"}, "standard_errors": {}, "definitions": {"valence_offset_eV": "The film's valence edge less the substrate's.", "conduction_offset_eV": "The film's conduction edge less the substrate's.", "work_of_separation_J_per_m2": "The energy to part the interface into two relaxed slabs, with the film still strained.", "shortest_distance_across_A": "The shortest distance between an atom of the substrate and one of the film.", "interface_dipole_eV": "How far joining raises the film's levels against the substrate's, from where a common vacuum level puts them."}, "search": ["the learned potential PET-MAD, with D3's dispersion, relaxed 32 placings, and has a work of separation of 2.06 J/m² for this one", "PoO₂ ends, before relaxing and in one cell of its face, in O, Po at 0.8 Å, O at 1.6 Å", "Mg₃Sb₂ ends, before relaxing and in one cell of its face, in Mg, Sb at 1.0 Å, Mg at 2.6 Å"], "other_endings": [], "bonding": "shortest distance across 1.91 Å (Mg–O, the film's atom first); contacts within 1.17 times their covalent radii and 0.7 Å of both atoms' shortest: Mg–O 7.8 per nm² at 1.91–1.95 Å, Sb–O 2.0 per nm² at 2.03 Å", "structure": {"cell_A": [[7.692, 0.0, 0.0], [-3.846, 6.661, 0.0], [0.0, 0.0, 60.48]], "symbols": "O Po O O Po O O Po O O Po O O Po O O Po O O Po O O Po O O Po O O Po O O Po O O Po O O Po O O Po O O Po O O Po O O Po O O Po O O Po O O Po O O Po O O Po O O Po O O Po O Mg Sb Mg Sb Mg Mg Sb Mg Sb Mg Mg Sb Mg Sb Mg Mg Sb Mg Sb Mg Mg Sb Mg Sb Mg Mg Sb Mg Sb Mg Mg Sb Mg Sb Mg Mg Sb Mg Sb Mg Mg Sb Mg Sb Mg Mg Sb Mg Sb Mg Mg Sb Mg Sb Mg Mg Sb Mg Sb Mg", "substrate_atoms": 72, "positions_from_the_learned_potential_A": [[7.57, 0.06, 6.8], [2.08, 1.03, 7.56], [-0.15, 2.3, 8.39], [1.99, 1.06, 9.82], [-0.13, 2.32, 10.68], [-3.81, 6.63, 11.46], [0.0, 2.22, 13.08], [0.0, -0.0, 13.86], [1.92, 1.11, 14.65], [0.0, -0.0, 16.22], [1.92, 1.11, 17.0], [0.0, 2.22, 17.79], [2.01, 1.03, 19.41], [-0.14, 2.27, 20.07], [3.75, 6.65, 21.11], [0.11, 2.18, 22.6], [0.05, 0.11, 23.32], [1.66, 1.17, 24.37], [5.65, 3.39, 6.8], [0.15, 4.36, 7.56], [-2.07, 5.63, 8.39], [0.07, 4.39, 9.82], [-2.05, 5.65, 10.68], [-1.88, 3.3, 11.46], [-1.92, 5.55, 13.08], [-1.92, 3.33, 13.86], [0.0, 4.44, 14.65], [-1.92, 3.33, 16.22], [-0.0, 4.44, 17.0], [-1.92, 5.55, 17.79], [-0.07, 4.42, 19.42], [-1.81, 5.61, 20.06], [5.83, 3.22, 21.03], [-1.97, 5.56, 22.77], [5.72, 3.18, 23.32], [0.1, 4.49, 24.42], [3.73, 0.06, 6.8], [5.92, 1.03, 7.56], [3.7, 2.3, 8.39], [5.83, 1.06, 9.82], [3.72, 2.32, 10.68], [0.04, 6.63, 11.46], [3.85, 2.22, 13.08], [3.85, -0.0, 13.86], [5.77, 1.11, 14.65], [3.85, -0.0, 16.22], [5.77, 1.11, 17.0], [3.85, 2.22, 17.79], [5.81, 1.06, 19.42], [3.78, 2.29, 20.1], [-0.07, 6.58, 21.16], [3.88, 2.36, 22.65], [0.0, 6.35, 23.29], [5.92, 1.22, 24.3], [1.81, 3.39, 6.8], [4.0, 4.36, 7.56], [1.78, 5.63, 8.39], [3.91, 4.39, 9.82], [1.79, 5.65, 10.68], [1.96, 3.3, 11.46], [1.92, 5.55, 13.08], [1.92, 3.33, 13.86], [3.85, 4.44, 14.65], [1.92, 3.33, 16.22], [3.85, 4.44, 17.0], [1.92, 5.55, 17.79], [3.79, 4.39, 19.45], [2.04, 5.61, 20.14], [1.97, 3.26, 21.11], [1.83, 5.46, 22.64], [1.91, 3.21, 23.23], [4.54, 3.42, 25.26], [-0.33, 2.44, 53.68], [0.95, 0.21, 52.84], [2.24, 2.43, 51.11], [-0.33, 2.43, 49.48], [0.95, 0.21, 48.43], [-0.33, 2.43, 46.54], [0.95, 0.21, 45.48], [2.23, 2.43, 43.83], [-0.33, 2.43, 42.16], [0.95, 0.21, 41.11], [-0.33, 2.43, 39.22], [0.95, 0.21, 38.16], [2.23, 2.43, 36.5], [-0.33, 2.43, 34.84], [0.95, 0.21, 33.79], [-0.33, 2.43, 31.89], [0.94, 0.16, 30.86], [2.21, 2.26, 29.29], [-0.24, 2.36, 27.77], [1.45, 0.74, 26.24], [3.52, 4.66, 53.68], [4.8, 2.43, 52.84], [-1.6, 4.65, 51.11], [3.51, 4.65, 49.48], [4.8, 2.43, 48.43], [3.52, 4.65, 46.54], [4.8, 2.43, 45.48], [-1.61, 4.65, 43.83], [3.51, 4.65, 42.16], [4.8, 2.43, 41.11], [3.52, 4.65, 39.22], [4.8, 2.43, 38.16], [-1.61, 4.65, 36.5], [3.51, 4.65, 34.84], [4.8, 2.43, 33.79], [3.52, 4.65, 31.89], [4.77, 2.49, 30.86], [-1.89, 4.67, 28.6], [3.73, 4.94, 26.42], [5.27, 1.8, 26.07], [3.52, 0.22, 53.68], [0.95, 4.66, 52.84], [6.09, 0.21, 51.11], [3.51, 0.21, 49.48], [0.95, 4.65, 48.43], [3.52, 0.21, 46.54], [0.95, 4.65, 45.48], [6.08, 0.21, 43.83], [3.51, 0.21, 42.16], [0.95, 4.65, 41.11], [3.52, 0.21, 39.22], [0.95, 4.65, 38.16], [6.08, 0.21, 36.5], [3.51, 0.21, 34.84], [0.95, 4.65, 33.79], [3.52, 0.21, 31.89], [0.98, 4.65, 30.87], [6.02, 0.37, 29.42], [3.73, 0.16, 27.7], [0.76, 4.57, 26.25]], "relaxed_positions_A": [[7.57, 0.06, 6.8], [2.08, 1.03, 7.56], [-0.15, 2.3, 8.39], [1.99, 1.06, 9.82], [-0.13, 2.32, 10.68], [-3.81, 6.63, 11.46], [0.0, 2.22, 13.08], [0.0, 0.0, 13.86], [1.92, 1.11, 14.65], [0.0, 0.0, 16.22], [1.92, 1.11, 17.0], [0.0, 2.22, 17.79], [1.94, 1.12, 19.36], [-0.1, 2.19, 20.15], [3.79, 6.7, 20.91], [-0.02, 2.5, 22.44], [-0.01, -0.54, 23.41], [1.92, 1.17, 24.31], [5.65, 3.39, 6.8], [0.15, 4.36, 7.56], [-2.07, 5.63, 8.39], [0.07, 4.39, 9.82], [-2.05, 5.65, 10.68], [-1.88, 3.3, 11.46], [-1.92, 5.55, 13.08], [-1.92, 3.33, 13.86], [0.0, 4.44, 14.65], [-1.92, 3.33, 16.22], [0.0, 4.44, 17.0], [-1.92, 5.55, 17.79], [-0.04, 4.43, 19.34], [-1.78, 5.46, 20.16], [5.71, 3.29, 20.89], [-1.64, 5.6, 22.56], [5.79, 3.26, 23.44], [-0.03, 4.03, 24.46], [3.73, 0.06, 6.8], [5.92, 1.03, 7.56], [3.7, 2.3, 8.39], [5.83, 1.06, 9.82], [3.72, 2.32, 10.68], [0.04, 6.63, 11.46], [3.85, 2.22, 13.08], [3.85, 0.0, 13.86], [5.77, 1.11, 14.65], [3.85, 0.0, 16.22], [5.77, 1.11, 17.0], [3.85, 2.22, 17.79], [5.81, 1.17, 19.36], [3.71, 2.21, 20.17], [-0.01, 6.74, 20.93], [3.85, 2.01, 22.55], [-0.04, 6.73, 23.37], [5.72, 1.29, 24.34], [1.81, 3.39, 6.8], [4.0, 4.36, 7.56], [1.78, 5.63, 8.39], [3.91, 4.39, 9.82], [1.79, 5.65, 10.68], [1.96, 3.3, 11.46], [1.92, 5.55, 13.08], [1.92, 3.33, 13.86], [3.85, 4.44, 14.65], [1.92, 3.33, 16.22], [3.85, 4.44, 17.0], [1.92, 5.55, 17.79], [3.8, 4.51, 19.33], [2.03, 5.63, 20.11], [2.03, 3.44, 21.03], [1.69, 5.49, 22.63], [1.73, 3.25, 23.21], [4.86, 3.48, 25.51], [-0.17, 2.37, 53.92], [1.11, 0.15, 53.08], [2.4, 2.37, 51.35], [-0.17, 2.37, 49.72], [1.11, 0.15, 48.67], [-0.17, 2.37, 46.78], [1.11, 0.15, 45.72], [2.39, 2.37, 44.07], [-0.18, 2.37, 42.4], [1.11, 0.15, 41.35], [-0.17, 2.37, 39.46], [1.11, 0.15, 38.4], [2.39, 2.37, 36.74], [-0.18, 2.37, 35.08], [1.11, 0.15, 34.03], [-0.17, 2.37, 32.13], [1.09, 0.09, 31.09], [2.34, 2.1, 29.44], [-0.08, 2.28, 27.92], [1.5, 0.77, 26.15], [3.67, 4.59, 53.92], [4.95, 2.37, 53.08], [-1.45, 4.59, 51.35], [3.67, 4.59, 49.72], [4.95, 2.37, 48.67], [3.67, 4.59, 46.78], [4.95, 2.37, 45.72], [-1.46, 4.59, 44.07], [3.67, 4.59, 42.4], [4.95, 2.37, 41.35], [3.67, 4.59, 39.46], [4.95, 2.37, 38.4], [-1.46, 4.59, 36.74], [3.67, 4.59, 35.08], [4.95, 2.37, 34.03], [3.67, 4.59, 32.13], [4.92, 2.42, 31.05], [-1.2, 4.59, 29.4], [3.61, 4.96, 26.12], [5.4, 1.76, 26.21], [3.67, 0.15, 53.92], [1.11, 4.59, 53.08], [6.24, 0.15, 51.35], [3.67, 0.15, 49.72], [1.11, 4.59, 48.67], [3.67, 0.15, 46.78], [1.11, 4.59, 45.72], [6.24, 0.15, 44.07], [3.67, 0.15, 42.4], [1.11, 4.59, 41.35], [3.67, 0.15, 39.46], [1.11, 4.59, 38.4], [6.24, 0.15, 36.74], [3.67, 0.15, 35.08], [1.11, 4.59, 34.03], [3.67, 0.15, 32.13], [1.16, 4.59, 31.08], [6.14, 0.31, 29.48], [3.75, 0.09, 27.74], [0.43, 4.43, 26.26]], "largest_force_eV_per_A": 0.764}, "notes_on_the_results": {"warnings": ["The slab of PoO₂ carries a field, by which its levels are put 0.17 eV lower at the interface than in its middle. The values are less sure for that.", "The gap is broken only by edges that were corrected afterwards, with no charge allowed to follow.", "The joined cell has rearranged, moving an atom of O in PoO₂ by 2.0 Å and an atom of Sb in Mg₃Sb₂ by 1.7 Å, and another search could end elsewhere.", "The crystals have begun to react or mix, and the values include that. These atoms have lost at least half of their shortest bonds to their own crystal, and are bonded to the other: 1 O of PoO₂ (from Po to Mg) and 1 Sb of Mg₃Sb₂ (from Mg to O).", "Relaxation hadn't settled in the joined cell (0.76 eV/Å).", "PoO₂ relaxed to a volume 10% under that of the measured structure from which it started.", "The comparison with measurements had no search of the whole zone, and took every spin–orbit shift from r²SCAN, so it doesn't test how the edges of PoO₂ and Mg₃Sb₂ are found here."]}, "run_times": ["structure search with the learned potential PET-MAD and D3 (132 atoms): 470 s on 16 vCPUs (AMD EPYC).", "r²SCAN+rVV10 potentials and edges of a bulk crystal in our DFT code (3 atoms): 3 s on 16 vCPUs (AMD EPYC).", "HSE06 band edges of a bulk crystal in our DFT code (3 atoms): 12 s on 16 vCPUs (AMD EPYC).", "r²SCAN+rVV10 potentials and edges of a bulk crystal in our DFT code (5 atoms): 9 s on 16 vCPUs (AMD EPYC).", "HSE06 band edges of a bulk crystal in our DFT code (5 atoms): 8 s on 16 vCPUs (AMD EPYC).", "r²SCAN+rVV10 relaxation of a slab in our DFT code, 4 runs (72 to 132 atoms): 876 to 10,330 s each on 16 vCPUs (Intel Xeon).", "r²SCAN+rVV10 single point of a slab in our DFT code, 2 runs (72 to 132 atoms): 357 to 1,580 s each on 16 vCPUs (Intel Xeon).", "r²SCAN+rVV10 relaxation of a slab in our DFT code (60 atoms): 176 s on 16 vCPUs (Intel Xeon).", "r²SCAN+rVV10 single point of a slab in our DFT code (60 atoms): 175 s on 16 vCPUs (Intel Xeon).", "HSE06 band edges of PoO₂, at listed points and over the zone, in our DFT code (3 atoms): 7 s on 16 vCPUs (AMD EPYC).", "HSE06 band edges of PoO₂ over the zone, without and with spin–orbit coupling, each started from r²SCAN, in our DFT code (3 atoms): 23 s on 16 vCPUs (Intel Xeon).", "HSE06 band edges of Mg₃Sb₂, at listed points and over the zone, in our DFT code (5 atoms): 10 s on 16 vCPUs (AMD EPYC).", "HSE06 band edges of Mg₃Sb₂ over the zone, without and with spin–orbit coupling, each started from r²SCAN, in our DFT code (5 atoms): 53 s on 16 vCPUs (Intel Xeon)."]}